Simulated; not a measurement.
{"material": "amorphous SiO₂/largely crystalline HfO₂ with an oxide layer of 75% V and 25% Nb", "family": "dipole layers between amorphous silica and largely crystalline hafnia", "design": {"dopant": "V", "codopant": "Nb", "share": 25}, "added_cations_1e14_per_cm2": {"Nb": 1.81, "V": 5.44}, "method": "Learned potentials made this structure. NEP89 quenched the two films, and PET-MAD relaxed them, and then, with every mass set to 25 u, melted the middle of the stack at 5000 K, held it at 3200 K for 4.5 ps, cooled it to 1400 K in 9 ps and then to 100 K, and relaxed it. r²SCAN at 500 eV (PAW, Γ point, dipole correction) then relaxed it for up to 12 steps, towards 0.12 eV/Å. Atoms tagged 0 stayed where the potentials put them, and those tagged 2 moved as one body. The undoped stacks' and crystalline oxides' values were calculated beforehand in the DFT code, with the same PAW files. A threshold shift is the vacuum step of a blank, which is the same stack with a layer of HfO₂, less this stack's.", "check_against_measurements": "This method missed its check: for six elements, differences between mean shifts were 0.32 V off, where 0.25 was allowed and predicting no change gives 0.44. That supports a large change's direction, and not its size. The other quantities are unchecked. No measured shift was compared for Nb. No measured shift was compared for V.", "limits": "There is no silicon channel, gate metal or fixed charge, and the layer was put at the interface by hand. The potentials have no explicit long-range electrostatics. PET-MAD's energies favour large dipoles more than r²SCAN's do, so it probably exaggerates differences between layers. The slab's free faces can set its gap. The melt's height is fixed by an assumed volume for each oxide, which the added thickness mostly repeats.", "note": "This is one small glass. Its step scatters from glass to glass by 0.6 to 1.2 V, depending on the layer, so only the mean of many is a prediction. A state's shares are as the DFT code divides it among the atoms, and another division would give other shares.", "zero_of_the_shifts": "The blank only adds HfO₂ to HfO₂, which should shift nothing, yet its vacuum step lies 0.26 ± 0.05 V from that of the stack with no layer, for an unknown cause. So the zero of these shifts is unsure by about that much, and those from the blank were mostly more negative than the measured ones.", "threshold_shift_of_all_cells_V": {"mean": -0.271, "standard_error": 0.072, "cells": 125, "mean_from_the_stack_with_no_layer": -0.012}, "r2SCAN": {"vacuum_step_hafnia_less_silica_eV": -1.34, "slab_gap_eV": 2.233, "highest_filled_state_shares": {"O": 0.93, "Si": 0.0, "Hf": 0.01, "V": 0.02, "Nb": 0.04}, "lowest_empty_state_shares": {"O": 0.25, "Si": 0.02, "Hf": 0.0, "V": 0.73, "Nb": 0.0}, "threshold_shift_V": 0.372, "largest_force_left_eV_per_angstrom": 0.072, "dopants": {"Nb": {"effective_coordination_number": 3.94, "oxygen_bond_angstrom": 1.867, "share_of_its_oxygens_on_Si": 0.11, "share_of_its_oxygens_on_Hf": 0.33}, "V": {"effective_coordination_number": 3.86, "oxygen_bond_angstrom": 1.726, "share_of_its_oxygens_on_Si": 0.39, "share_of_its_oxygens_on_Hf": 0.26}}, "Si_O_Si_bridges": 43, "oxygens_on_one_Si": 10, "O_O_bonds": 0}, "structure_from_the_learned_potentials": {"cell_angstrom": [10.5, 10.5, 30.0], "elements": "O O O Si O O Si O O Si Si Si O O Si Si O Si O Si O Si Si Si O O Si O Si O O O Si Si O O Si O O Si O O Si O O O O O O O O O O Si O Si Si O O Si O O O O O O O O Si O O O O Hf Hf O O O O O O O O Hf Hf O O Hf O O O Hf O O O O Hf Hf O O O O Hf O Hf O O O Hf O Hf Hf O O O O O Hf Hf Hf O O O Hf Hf O O Hf O Hf O O O Hf O Hf O O O O Hf O Hf O O O O V O V O O O O V O O Nb Nb V O O O O O O V V O O O O", "tags": "0110111100111100010000100000110111010111101111010000110011100111100010102121122122212112121111111122221112222122121112211221221112222211211222111111111111111111111111111111", "positions_angstrom": [[9.99, 1.163, 5.376], [6.022, 3.222, 12.315], [3.848, 6.858, 15.063], [6.334, 0.602, 7.166], [9.885, 8.415, 9.412], [7.267, 3.891, 19.183], [6.12, 1.639, 12.679], [9.799, 9.882, 11.686], [8.33, 4.993, 7.869], [7.31, 4.896, 9.133], [1.024, 1.51, 8.844], [3.714, 7.56, 9.273], [7.413, 9.198, 10.526], [1.587, 2.534, 10.008], [10.016, 8.405, 7.757], [2.273, 7.023, 6.986], [2.165, 5.665, 6.088], [8.055, 6.104, 11.621], [5.89, 4.426, 8.452], [10.462, 2.546, 6.165], [2.137, 4.033, 8.158], [7.879, 7.685, 5.943], [3.357, 5.918, 11.611], [8.198, 4.75, 6.252], [9.816, 9.944, 7.256], [5.176, 10.099, 6.614], [4.969, 8.501, 6.836], [7.59, 0.715, 6.148], [5.796, 4.656, 12.992], [7.366, 6.148, 10.117], [8.616, 7.689, 7.381], [4.323, 5.094, 12.567], [9.351, 3.722, 10.761], [8.975, 8.76, 10.744], [2.608, 6.528, 8.511], [7.942, 3.615, 9.947], [9.007, 10.452, 5.931], [9.063, 4.863, 11.891], [2.378, 4.971, 10.755], [6.412, 10.434, 10.1], [2.413, 0.647, 8.588], [3.49, 7.952, 6.392], [2.818, 7.619, 14.048], [8.875, 7.477, 11.736], [0.038, 0.569, 9.698], [4.722, 0.832, 12.964], [8.546, 9.016, 5.179], [6.929, 1.677, 14.101], [6.987, 0.029, 8.531], [0.841, 7.789, 7.036], [8.214, 6.169, 5.409], [1.482, 3.083, 5.805], [4.267, 6.754, 10.543], [3.966, 0.074, 14.204], [6.249, 7.796, 6.098], [5.566, 3.624, 7.054], [1.558, 4.118, 9.674], [6.815, 5.851, 12.612], [2.782, 8.8, 9.694], [2.477, 4.132, 6.573], [10.492, 2.224, 7.748], [6.73, 1.0, 11.302], [4.729, 10.487, 10.042], [2.106, 0.27, 11.216], [2.596, 6.956, 12.586], [5.664, 2.043, 7.366], [4.088, 3.887, 6.425], [4.992, 8.235, 8.425], [3.068, 10.377, 9.928], [6.736, 4.058, 6.005], [10.477, 4.447, 9.8], [9.41, 3.754, 5.822], [3.536, 0.39, 22.807], [8.959, 0.617, 20.704], [2.124, 5.646, 23.292], [6.948, 9.068, 17.385], [0.077, 0.035, 19.651], [8.745, 2.148, 24.771], [8.747, 9.144, 24.773], [2.362, 5.669, 21.203], [1.009, 0.397, 23.006], [6.26, 3.898, 23.007], [0.687, 9.147, 24.818], [6.204, 5.707, 19.266], [10.04, 0.396, 24.399], [1.964, 3.925, 19.426], [10.13, 2.37, 20.523], [2.125, 9.146, 23.292], [1.39, 7.346, 14.81], [8.746, 5.648, 24.774], [4.458, 4.196, 18.752], [8.833, 3.956, 20.563], [7.538, 5.598, 21.148], [4.879, 5.577, 20.826], [9.894, 4.717, 18.699], [10.096, 5.528, 21.053], [3.855, 7.423, 20.712], [6.34, 1.998, 19.13], [8.788, 7.391, 22.814], [3.495, 9.144, 24.765], [8.788, 0.392, 22.816], [0.686, 2.147, 24.82], [1.403, 9.043, 19.211], [7.93, 9.152, 21.034], [1.015, 5.791, 19.619], [6.261, 0.399, 23.006], [3.535, 3.894, 22.809], [1.007, 3.896, 23.004], [4.788, 7.396, 24.393], [10.453, 2.346, 17.761], [7.376, 9.147, 23.299], [2.123, 2.147, 23.291], [4.886, 2.253, 20.586], [5.934, 2.147, 24.82], [2.482, 7.275, 19.222], [8.044, 9.328, 14.544], [7.637, 2.192, 21.141], [4.788, 0.395, 24.392], [10.04, 3.896, 24.398], [1.246, 1.873, 19.278], [3.81, 4.474, 16.158], [1.01, 7.396, 23.006], [6.261, 7.398, 23.008], [3.612, 3.893, 20.702], [4.788, 3.896, 24.393], [5.935, 5.646, 24.821], [7.621, 7.213, 19.199], [6.471, 9.114, 19.33], [2.537, 0.265, 19.056], [7.375, 2.148, 23.298], [3.493, 2.144, 24.762], [3.495, 5.648, 24.763], [0.688, 5.645, 24.818], [10.04, 7.396, 24.398], [2.876, 1.107, 14.839], [8.834, 7.218, 20.753], [3.537, 7.392, 22.807], [2.399, 2.035, 21.099], [5.884, 4.57, 14.626], [8.785, 3.895, 22.816], [7.376, 5.647, 23.3], [5.935, 9.149, 24.82], [3.874, 0.352, 20.641], [9.918, 6.083, 16.25], [5.883, 5.738, 17.167], [2.631, 2.478, 17.519], [0.741, 3.366, 15.401], [5.295, 5.896, 15.625], [6.342, 7.154, 15.087], [0.889, 6.809, 16.389], [7.71, 0.516, 19.19], [0.655, 1.239, 13.214], [0.864, 8.219, 17.325], [3.185, 9.182, 13.812], [3.108, 4.058, 17.575], [1.633, 5.435, 17.365], [8.442, 3.552, 16.101], [6.694, 9.009, 15.551], [10.09, 3.893, 16.858], [1.64, 2.27, 14.244], [8.295, 0.903, 16.264], [5.008, 9.156, 21.009], [9.776, 2.304, 11.401], [5.123, 10.098, 15.234], [0.001, 7.7, 19.819], [5.214, 0.251, 19.077], [0.314, 0.769, 11.471], [7.367, 2.092, 15.815], [2.357, 3.242, 13.24], [5.153, 7.51, 19.133], [2.397, 9.128, 21.085], [6.2, 2.213, 17.087]]}, "structure_after_r2SCAN": {"cell_angstrom": [10.5, 10.5, 30.0], "elements": "O O O Si O O Si O O Si Si Si O O Si Si O Si O Si O Si Si Si O O Si O Si O O O Si Si O O Si O O Si O O Si O O O O O O O O O O Si O Si Si O O Si O O O O O O O O Si O O O O Hf Hf O O O O O O O O Hf Hf O O Hf O O O Hf O O O O Hf Hf O O O O Hf O Hf O O O Hf O Hf Hf O O O O O Hf Hf Hf O O O Hf Hf O O Hf O Hf O O O Hf O Hf O O O O Hf O Hf O O O O V O V O O O O V O O Nb Nb V O O O O O O V V O O O O", "tags": "0110111100111100010000100000110111010111101111010000110011100111100010102121122122212112121111111122221112222122121112211221221112222211211222111111111111111111111111111111", "positions_angstrom": [[9.99, 1.163, 5.376], [5.96, 3.142, 12.226], [3.735, 6.768, 15.025], [6.334, 0.602, 7.166], [9.885, 8.394, 9.41], [7.116, 3.714, 19.042], [6.062, 1.564, 12.608], [9.754, 9.851, 11.665], [8.33, 4.993, 7.869], [7.31, 4.896, 9.133], [1.019, 1.481, 8.826], [3.716, 7.549, 9.266], [7.388, 9.124, 10.492], [1.589, 2.502, 9.982], [10.016, 8.405, 7.757], [2.273, 7.023, 6.986], [2.165, 5.665, 6.088], [8.068, 6.06, 11.623], [5.89, 4.426, 8.452], [10.462, 2.546, 6.165], [2.137, 4.033, 8.158], [7.879, 7.685, 5.943], [3.36, 5.881, 11.565], [8.198, 4.75, 6.252], [9.816, 9.944, 7.256], [5.176, 10.099, 6.614], [4.969, 8.501, 6.836], [7.59, 0.715, 6.148], [5.782, 4.569, 12.925], [7.379, 6.138, 10.12], [8.616, 7.689, 7.381], [4.324, 5.062, 12.52], [9.344, 3.687, 10.744], [8.954, 8.713, 10.732], [2.608, 6.528, 8.511], [7.93, 3.604, 9.936], [9.007, 10.452, 5.931], [9.08, 4.821, 11.881], [2.381, 4.924, 10.733], [6.396, 10.371, 10.073], [2.4, 0.611, 8.563], [3.49, 7.952, 6.392], [2.752, 7.556, 13.991], [8.881, 7.438, 11.736], [0.03, 0.535, 9.666], [4.668, 0.756, 12.892], [8.546, 9.016, 5.179], [6.895, 1.578, 14.003], [6.987, 0.029, 8.531], [0.841, 7.789, 7.036], [8.214, 6.169, 5.409], [1.482, 3.083, 5.805], [4.281, 6.719, 10.512], [3.936, -0.008, 14.145], [6.249, 7.796, 6.098], [5.566, 3.624, 7.054], [1.548, 4.083, 9.663], [6.819, 5.756, 12.586], [2.776, 8.774, 9.697], [2.477, 4.132, 6.573], [10.492, 2.224, 7.748], [6.723, 0.926, 11.267], [4.714, 10.453, 10.012], [2.083, 0.246, 11.185], [2.584, 6.916, 12.517], [5.664, 2.043, 7.366], [4.088, 3.887, 6.425], [4.992, 8.235, 8.425], [3.053, 10.352, 9.911], [6.736, 4.058, 6.005], [10.47, 4.41, 9.785], [9.41, 3.754, 5.822], [3.39, 0.205, 22.649], [8.82, 0.435, 20.546], [1.978, 5.462, 23.134], [6.864, 8.882, 17.268], [-0.055, -0.13, 19.51], [8.599, 1.963, 24.614], [8.6, 8.959, 24.615], [2.211, 5.506, 21.045], [0.863, 0.212, 22.849], [6.114, 3.713, 22.849], [0.541, 8.963, 24.661], [6.067, 5.534, 19.153], [9.894, 0.211, 24.241], [1.802, 3.757, 19.283], [9.966, 2.199, 20.331], [1.979, 8.961, 23.135], [1.285, 7.286, 14.681], [8.6, 5.463, 24.616], [4.272, 4.13, 18.61], [8.678, 3.775, 20.411], [7.392, 5.422, 20.995], [4.736, 5.402, 20.712], [9.746, 4.567, 18.529], [9.944, 5.343, 20.89], [3.708, 7.248, 20.56], [6.214, 1.805, 18.998], [8.642, 7.206, 22.657], [3.349, 8.959, 24.607], [8.642, 0.207, 22.658], [0.54, 1.962, 24.662], [1.254, 8.871, 19.051], [7.783, 8.973, 20.884], [0.872, 5.632, 19.472], [6.115, 0.214, 22.849], [3.389, 3.709, 22.651], [0.861, 3.712, 22.846], [4.642, 7.212, 24.236], [10.332, 2.197, 17.591], [7.23, 8.963, 23.142], [1.977, 1.963, 23.134], [4.715, 2.098, 20.398], [5.788, 1.962, 24.662], [2.345, 7.113, 19.063], [8.017, 9.187, 14.469], [7.482, 2.006, 20.984], [4.642, 0.211, 24.235], [9.894, 3.711, 24.24], [1.103, 1.702, 19.109], [3.714, 4.344, 16.02], [0.864, 7.211, 22.848], [6.115, 7.213, 22.851], [3.456, 3.732, 20.544], [4.642, 3.711, 24.235], [5.789, 5.461, 24.663], [7.49, 7.031, 19.055], [6.334, 8.928, 19.19], [2.397, 0.087, 18.88], [7.229, 1.963, 23.141], [3.347, 1.96, 24.605], [3.349, 5.463, 24.606], [0.542, 5.46, 24.661], [9.894, 7.211, 24.24], [2.86, 1.025, 14.798], [8.697, 7.043, 20.604], [3.391, 7.207, 22.65], [2.242, 1.851, 20.938], [5.829, 4.432, 14.554], [8.639, 3.71, 22.658], [7.229, 5.462, 23.143], [5.789, 8.964, 24.662], [3.717, 0.176, 20.474], [9.815, 5.897, 16.031], [5.795, 5.586, 17.046], [2.519, 2.343, 17.381], [0.703, 3.292, 15.301], [5.188, 5.759, 15.524], [6.223, 7.032, 14.961], [0.768, 6.656, 16.22], [7.588, 0.335, 19.031], [0.675, 1.218, 13.151], [0.678, 8.027, 17.194], [3.134, 9.113, 13.768], [2.956, 3.939, 17.418], [1.517, 5.307, 17.223], [8.323, 3.387, 15.962], [6.639, 8.862, 15.434], [9.962, 3.762, 16.714], [1.664, 2.216, 14.197], [8.173, 0.742, 16.196], [4.856, 8.982, 20.857], [9.754, 2.258, 11.366], [5.112, 10.015, 15.143], [-0.121, 7.54, 19.719], [5.082, 0.07, 18.934], [0.284, 0.723, 11.438], [7.253, 1.932, 15.731], [2.417, 3.182, 13.214], [5.015, 7.326, 18.996], [2.249, 8.956, 20.927], [6.062, 2.068, 16.974]]}, "run_times": ["melt and quench of 2 cells with the learned potential PET-MAD, 64 runs (172 atoms): 3,737 to 7,446 s each on 4 vCPUs (AMD EPYC, Intel Xeon).", "r²SCAN relaxation, 128 runs (172 atoms): 113 to 1,363 s each on 16 vCPUs (AMD EPYC, Intel Xeon).", "HSE06 single point, 4 runs (172 atoms): 660 to 1,230 s each on 16 vCPUs (AMD EPYC, Intel Xeon)."]}